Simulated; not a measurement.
{"formula": "Ba2CuSi2O7", "space_group": "C2/c", "property": "electronic permittivity and Born charges", "method": {"name": "HSE06 perturbation theory, with the ions held, on the structure from r²SCAN, in its magnetic order", "program": "dft", "known_error": "In our tests of HSE06 on 15 magnetic insulators, beside four in which it gave no value or didn't finish, the electronic permittivity was typically 6% from the measured one, and no crystal's mean error was much over 10%, except in two compounds of Eu, whose values were 20 and 51% too high."}, "notes": ["The indices and the reflectance, at normal incidence, hold well below the gap and above the vibrations, and the polarisability is by Clausius and Mossotti's relation. A single permittivity is a mean over directions, and the single index and the reflectance follow from the mean electronic permittivity. The principal indices are listed lowest first, and the birefringence is their spread.", "Tensors have x along a and y in the plane of a and b, and a Born tensor is that of the atom at its site's listed position, with a row for each direction of the field. An element's sites are numbered in the structure's order.", "The structure's stability wasn't tested in HSE06.", "The remaining notes are on the crystal's structure and ground state.", "A real form can lie above another if it is made at high pressure or temperature. DFT can also misrank two forms, as r²SCAN puts rutile above anatase, and hcp Co above bcc.", "r²SCAN can choose the wrong magnetic order, or give one to a crystal that really has none."], "caution": "Some of these results are doubtful; see the notes after them.", "values": {"electronic_permittivity": 2.98, "refractive_index": 1.73, "principal_refractive_indices": [1.697, 1.735, 1.748], "birefringence": 0.051, "reflectance_below_the_gap": 0.071, "electronic_polarisability_Å3_per_formula_unit": 17.1, "electronic_permittivity_tensor": [[3.03, 0, -0.02], [0, 2.88, 0], [-0.02, 0, 3.03]], "born_charges_e": [{"site": "Ba", "mean": 2.67, "tensor": [[2.64, -0.02, -0.07], [-0.04, 2.74, -0.03], [-0.06, -0.12, 2.61]]}, {"site": "Cu", "mean": 2.06, "tensor": [[2.4, 0, 0], [0, 1.35, 0], [0.01, 0, 2.42]]}, {"site": "Si", "mean": 3.06, "tensor": [[3.22, 0.18, 0], [0.15, 2.82, -0.1], [-0.12, -0.19, 3.15]]}, {"site": "O1", "mean": -2.03, "tensor": [[-2.71, 0, 0.75], [0, -1.39, 0], [0.77, 0, -1.99]]}, {"site": "O2", "mean": -1.93, "tensor": [[-1.54, -0.1, -0.05], [-0.06, -1.72, 0.04], [-0.03, 0.03, -2.53]]}, {"site": "O3", "mean": -1.89, "tensor": [[-1.71, 0, 0.08], [0.02, -2.23, -0.1], [0.08, -0.12, -1.73]]}, {"site": "O4", "mean": -1.93, "tensor": [[-2.46, 0.01, -0.33], [0.01, -1.6, -0.14], [-0.26, -0.06, -1.72]]}]}, "structure": {"cell": {"a": 8.64, "b": 10.428, "c": 8.48, "beta": 109.4}, "sites": [["Ba", "8f", 0.23, 0.0433, 0.4692], ["Cu", "4e", 0, 0.7419, 0.25], ["Si", "8f", 0.1155, 0.2679, 0.1421], ["O", "4e", 0, 0.3258, 0.25], ["O", "8f", 0.0494, 0.3432, 0.9648], ["O", "8f", 0.1006, 0.1147, 0.1317], ["O", "8f", 0.2026, 0.1807, 0.7486]], "relaxed_in": "r²SCAN", "starting_structure": "a calculated one from the Materials Project"}, "ground_state": {"method": "r²SCAN", "program": "dft", "energy_above_hull_meV_per_atom": 34, "magnetic_order": "antiferromagnetic"}, "notes_on_the_results": {"notes": ["Where the gap without exact exchange is narrow or closed, as it is here, HSE06's electronic permittivity can be far off.", "The remaining notes are on the crystal's structure and ground state.", "Another structure of this formula, a measured one (COD 9014399) in space group P-42_1m, lies 10 meV per atom below the crystal.", "Without a U, the gap in r²SCAN of a compound with moments on an open d shell can be several times too narrow."]}, "run_times": {"this_property": ["HSE06 single point (24 atoms, 30 k-points, spin-polarised): 1.8 min on 16 vCPUs (AMD EPYC).", "HSE06 DFPT permittivity and Born charges with their ground state (24 atoms, 30 k-points, spin-polarised): 39 min on 32 vCPUs (AMD EPYC).", "Together these used 21 vCPU-hours."]}}